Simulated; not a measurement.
{"guest": "O", "face": "MnP-type RhSi(011)", "about": "O on the face and between the atoms under it. That bears on whether it gathers at the face of a growing film of RhSi, or is buried in it. The face was cut from the crystal with a = 5.57, b = 3.11, c = 6.39 Å, with Si outermost.", "coverage": "4 O atoms in the cell, or 5.1 on each nm². One goes under the face while the others stay on their sites.", "method": "Plane-wave PAW DFT in VASP 6.6.1, with its usual datasets at 450 eV. rev-vdW-DF2 made the structures, from the proposals of the learned potential PET-MAD. RPBE, BEEF-vdW and r²SCAN+rVV10 are single points on those, with all lengths scaled to each one's own lattice. The face is an ideal one, in a small cell with no other defect, and energies are electronic unless they say otherwise. The slab is Rh32Si32, 9.8 Å thick with its lowest 20 atoms held, in a cell of 0.79 nm² by 23.6 Å. Its k-mesh is 3×3 for structures and 4×4 shifted for energies, which are extrapolated from a Gaussian smearing of 0.2 eV, and have a dipole correction. The slab's runs have no spin, and each state was tested for a magnet from one start in rev-vdW-DF2. Against rev-vdW-DF2's, lengths are +0.8% in RPBE, +0.5% in BEEF-vdW, -0.5% in r²SCAN+rVV10. A depth is measured from the surface that a ball of radius 4 Å traces as it rolls over the film's nuclei. An atom is on the face where that is negative, shallow down to 2.15 Å, and deep from there to 4.3 Å.", "search": "PET-MAD relaxed 64 layers on the lone atom's sites, and DFT 1 of them. The layer is the lowest whose atoms all stay apart and on the face. It was then lowered by 3 moves of a single atom each to a better site on the face. The atom that goes under is PET-MAD's most weakly bound, among those whose removal moves no other by over 0.9 Å, if there are any. PET-MAD relaxed 480 starts of that atom, on the face and under it, and found 124 minima that leave the other atoms on their sites. DFT relaxed the lowest few of each zone, and also started in up to three shallow holes where PET-MAD has no minimum. A zone's state is the lowest that ended there. Any structure in which whole planes of the film had slid was set aside, even if lower, since these values are for the unfaulted film. PET-MAD then tried 96 bands between near minima, and 48 pushes of the atom. A top is the highest saddle that DFT converged on the lowest route that was found between two states, and was followed down on both sides. A route may begin at any site on the face whose depth is less than −0.8 Å, since moves along the face are taken to be easier. A lower state or route may exist, and a hop this near the face needn't have the bulk's barrier. Last, as a test, each buried state with a film atom over 0.6 Å off its clean site was shaken at random, by about 0.08 Å an atom, and relaxed again. One such shake can miss an unstable state.", "known_errors": ["Our check against measurements, mostly quoted ones, had only lone atoms in pure metals, with no halogen and only two on a lattice site. It added the interstitials' zero-point energies. For the deepest H's energy against the enthalpy of solution in the bulk, in 14 cases (H), rev-vdW-DF2 was off by a mean 0.11 eV (24% of their mean size), and by 21% in the changes between them, which met our mark. The first figure is 42% in RPBE, 52% in BEEF-vdW and 23% in r²SCAN+rVV10. For the face's state against the deepest, beside the enthalpy of segregation, in 15 cases (C, S, Si and H), rev-vdW-DF2 was off by a mean 0.29 eV (23% of their mean size), and by 56% in the changes between them, which missed our mark. The first figure is 25% in RPBE, 25% in BEEF-vdW and 30% in r²SCAN+rVV10. Those on a lattice site were off by 0.70 eV (50%) and 0.75 eV (79%), against measurements that we had marked beforehand as weak.", "For the barriers against measured ones, most of which are of diffusion in the bulk and were set beside the inner hop's, in 15 cases (C, H, N and O), rev-vdW-DF2 was off by a mean 0.24 eV (18% of their mean size), and by 34% in the changes between them, which missed our mark. The first figure is 17% in RPBE, 19% in BEEF-vdW and 19% in r²SCAN+rVV10.", "In random samples, the differences between a case's states and tops moved by a mean 0.01 eV (1% of their mean size) and at most 0.10 eV, in 174 cases, with two more k-points each way in rev-vdW-DF2. Lone atoms' formation energies then moved by a mean 0.01 eV (1% of their mean size) and at most 0.14 eV, in 171 cases. The Bader charges' grid wasn't tested.", "Our DFT code, a second code with its own datasets, differed on the energies between states and tops by a mean 0.02 eV (1% of their mean size) and at most 0.14 eV, in 122 cases, and in r²SCAN+rVV10 by a mean 0.02 eV (1% of their mean size) and at most 0.15 eV, in 122 cases. It didn't repeat the formation energies.", "On lattice sites, a larger slab moved those differences in rev-vdW-DF2 by a mean 0.11 eV (13% of their mean size) and at most 0.53 eV, in 18 cases, and the formation energies by a mean 0.09 eV (5% of their mean size) and at most 0.59 eV, in 20 cases.", "Between the atoms, a larger slab moved those differences in rev-vdW-DF2 by a mean 0.08 eV (4% of their mean size) and at most 0.37 eV, in 9 cases, and the formation energies by a mean 0.05 eV (4% of their mean size) and at most 0.20 eV, in 9 cases.", "With three times the starts, on the same potential, 1 of 119 states and 1 of 15 tops were new or over 0.05 eV lower."], "states": {"on the face": {"mean_formation_energy_eV": {"from": "H2O less H2, in the gas", "rev-vdW-DF2": -0.15, "RPBE": 0.19, "BEEF-vdW": -0.09, "r²SCAN+rVV10": -0.22, "range": "0.41 eV, 252% of their mean size", "signs": "differ"}, "in_rev-vdW-DF2": {"depth_Å": -1.08, "height_over_the_clean_face's_outermost_atoms_Å": 0.67, "nearest_neighbours_Å": {"Si": [1.67], "Rh": [2.09]}, "nearest_other_guest_Å": 2.65, "bader_charge_e": -1.24, "largest_move_of_a_film_atom_Å": 1.18, "strain_energy_of_the_film_without_its_guests_on_the_structures_mesh_eV": 3.12, "wavenumbers_cm-1": "342 392 653", "it_and_its_neighbours_Å": "O 0.00 0.00 0.67; Si 1.40 0.88 0.88; Rh -1.31 0.61 -0.84; O 1.06 2.44 1.14; O 2.32 -0.11 1.95; O 4.01 -2.29 0.97"}}, "shallow": {"energy_over_that_on_the_face_eV": {"rev-vdW-DF2": 1.16, "RPBE": 1.35, "BEEF-vdW": 1.24, "r²SCAN+rVV10": 1.26, "range": "0.19 eV, 15% of their mean size", "signs": "agree"}, "in_rev-vdW-DF2": {"depth_Å": 1.42, "height_over_the_clean_face's_outermost_atoms_Å": -1.74, "nearest_neighbours_Å": {"Si": [1.73, 1.78], "Rh": [2.12]}, "nearest_other_guest_Å": 2.68, "bader_charge_e": -1.46, "largest_move_of_a_film_atom_Å": 1.16, "strain_energy_of_the_film_without_its_guests_on_the_structures_mesh_eV": 3.91, "wavenumbers_cm-1": "243 424 597", "it_and_its_neighbours_Å": "O 0.00 0.00 -1.74; Si 0.68 0.83 -0.38; Si -1.69 -0.09 -2.27; Rh 0.58 -0.52 -3.72; O -0.28 0.20 0.92; O 0.30 -2.23 1.88; O 0.23 4.63 1.07"}}, "deep": {"energy_over_that_on_the_face_eV": {"rev-vdW-DF2": 1.9, "RPBE": 1.94, "BEEF-vdW": 1.97, "r²SCAN+rVV10": 2.08, "range": "0.18 eV, 9% of their mean size", "signs": "agree"}, "in_rev-vdW-DF2": {"depth_Å": 3.17, "height_over_the_clean_face's_outermost_atoms_Å": -3.52, "nearest_neighbours_Å": {"Si": [1.77, 1.8]}, "nearest_other_guest_Å": 5.99, "bader_charge_e": -1.48, "largest_move_of_a_film_atom_Å": 1.47, "strain_energy_of_the_film_without_its_guests_on_the_structures_mesh_eV": 5.73, "wavenumbers_cm-1": "307 386 527", "it_and_its_neighbours_Å": "O 0.00 0.00 -3.52; Si 1.29 -0.61 -2.48; Si 0.14 0.25 -5.30; O -3.30 -1.75 1.16; O -2.81 -4.26 1.89; O -2.95 2.57 1.45"}}}, "barriers": {"rates": "By transition-state theory for one atom, at kT/h over the highest in free energy of the top and the two states, with no tunnelling or count of equivalent paths. Only that atom vibrates, harmonically and as in rev-vdW-DF2, with modes under 50 cm⁻¹ raised to that. At a top it has the two modes across its own motion.", "°C": [200, 300, 400], "from the face to the shallow state": {"route": "PET-MAD's route has 3 saddles, of which DFT tried the highest 2. DFT tried the tops of 2 routes.", "inward": {"barrier_eV": {"rev-vdW-DF2": 1.88, "RPBE": 1.79, "BEEF-vdW": 1.78, "r²SCAN+rVV10": 2.01, "range": "0.23 eV, 12% of their mean size"}, "rev-vdW-DF2_zero_point_change_to_the_top_eV": -0.01, "rev-vdW-DF2_prefactor_at_300_°C_per_s": "6.1e+12", "log10_rate_constant_per_s": {"rev-vdW-DF2": [-7.1, -3.6, -1.2], "RPBE": [-6.2, -2.9, -0.5], "BEEF-vdW": [-6.1, -2.8, -0.5], "r²SCAN+rVV10": [-8.5, -4.7, -2.1], "range": [2.4, 1.9, 1.6]}}, "outward": {"barrier_eV": {"rev-vdW-DF2": 0.72, "RPBE": 0.44, "BEEF-vdW": 0.54, "r²SCAN+rVV10": 0.74, "range": "0.30 eV, 49% of their mean size"}, "rev-vdW-DF2_zero_point_change_to_the_top_eV": 0.0, "rev-vdW-DF2_prefactor_at_300_°C_per_s": "4.8e+12", "log10_rate_constant_per_s": {"rev-vdW-DF2": [5.1, 6.4, 7.4], "RPBE": [8.0, 8.8, 9.4], "BEEF-vdW": [7.0, 8.0, 8.7], "r²SCAN+rVV10": [4.8, 6.2, 7.2], "range": [3.2, 2.6, 2.2]}}, "top_in_rev-vdW-DF2": {"depth_Å": 0.12, "height_over_the_clean_face's_outermost_atoms_Å": -0.49, "nearest_neighbours_Å": {"Si": [1.66], "Rh": [1.99, 2.03]}, "nearest_other_guest_Å": 2.57, "bader_charge_e": -1.22, "largest_move_of_a_film_atom_Å": 2.12, "strain_energy_of_the_film_without_its_guests_on_the_structures_mesh_eV": 5.45, "wavenumbers_cm-1": "459 726", "it_and_its_neighbours_Å": "O 0.00 0.00 -0.49; Si 0.81 -0.90 0.63; Rh -1.94 0.37 -0.71; Rh 0.35 1.95 -0.92; O -0.43 -1.28 1.69; O -0.22 -3.83 1.95; O 0.03 3.60 1.14"}, "minima_on_its_two_sides_in_rev-vdW-DF2": {"outer": {"is": "with one of the film's atoms moved by over 1.5 Å", "depth_Å": -0.97, "eV_against_the_top_on_the_structures_mesh": -0.28}, "inner": {"is": "shallow", "depth_Å": 1.42, "eV_against_the_top_on_the_structures_mesh": -0.68}}}, "from the shallow state to the deep state": "Unknown, which doesn't show that it's high. The search hadn't ended after 98 DFT calculations."}, "doubts": ["Some of these results are doubtful; see the notes after them."], "notes_on_the_results": {"doubts": ["The state on the face isn't the lowest that was found. A structure with one of the film's atoms moved by over 1.5 Å lies 0.65 eV lower, in rev-vdW-DF2 on the structures' mesh, and such structures weren't sought for themselves.", "The deep state has one of the film's atoms 1.4 Å off its site, so its energy includes that rearrangement."]}, "run_times": ["rev-vdW-DF2 single points on a crystal at several volumes in VASP (8 atoms): 872 s on 16 vCPUs (AMD EPYC).", "RPBE single points on a crystal at several volumes in VASP (8 atoms): 295 s on 16 vCPUs (AMD EPYC).", "BEEF-vdW single points on a crystal at several volumes in VASP (8 atoms): 846 s on 16 vCPUs (AMD EPYC).", "r²SCAN+rVV10 single points on a crystal at several volumes in VASP (8 atoms): 819 s on 16 vCPUs (AMD EPYC).", "a search with the learned potential PET-MAD, 14 runs (64 to 68 atoms): 20 to 4,579 s each on 16 vCPUs (AMD EPYC, Intel Xeon).", "rev-vdW-DF2 relaxation of a slab in VASP, with the learned potential PET-MAD choosing the steps, 30 runs (64 to 68 atoms): 860 to 3,411 s each on 16 vCPUs (AMD EPYC, Intel Xeon).", "rev-vdW-DF2 single point on a slab in VASP, with Bader's charges by critic2, 6 runs (64 to 68 atoms): 755 to 1,147 s each on 16 vCPUs (AMD EPYC).", "RPBE, BEEF-vdW and r²SCAN+rVV10 single points on a slab in VASP, 5 runs (64 to 68 atoms): 2,163 to 5,044 s each on 16 vCPUs (AMD EPYC).", "rev-vdW-DF2 test for spin in VASP (64 atoms): 1,634 s on 16 vCPUs (AMD EPYC).", "rev-vdW-DF2 test for spin, force constants of a guest, and single point without it in VASP, 4 runs (68 atoms): 2,507 to 10,781 s each on 16 vCPUs (AMD EPYC, Intel Xeon).", "rev-vdW-DF2 search for a saddle in VASP, with the learned potential PET-MAD choosing the steps, 8 runs (68 atoms): 1,581 to 3,430 s each on 16 vCPUs (AMD EPYC, Intel Xeon).", "rev-vdW-DF2 relaxations from a saddle's two sides in VASP, with the learned potential PET-MAD choosing the steps, 3 runs (68 atoms): 6,815 to 11,801 s each on 16 vCPUs (AMD EPYC).", "rev-vdW-DF2 band between two minima in VASP, with the learned potential PET-MAD choosing the steps, 2 runs (68 atoms): 29,069 to 29,121 s each on 32 vCPUs (AMD EPYC).", "rev-vdW-DF2 relaxation of a molecule, and its single points in four functionals, in VASP, 2 runs (2 to 3 atoms): 132 to 209 s each on 16 vCPUs (AMD EPYC)."]}